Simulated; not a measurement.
{"conductor": "TiN (rock salt)", "boundary": "Σ3 (55-7)/(-1-13)[1-10] asymmetric tilt boundary", "disorientation_deg": 60.0, "series": ["The resistance of grain boundaries in TiN (rock salt): the misorientation of the (111) twin, on other planes through [1-10]", "The resistance of the Σ3 (55-7)/(-1-13)[1-10] asymmetric tilt boundary in cubic conductors"], "method": "Landauer transmission at zero bias between two semi-infinite perfect crystals, from plane-wave PAW DFT in our DFT code, in r²SCAN, PBEsol and LAK (the meta-GGA of Lebeda, Aschebrock and Kümmel), all on one structure. The junction's potential comes from a slab of 235 atoms, with about 15 Å or more of each crystal, k-points that span 57 Å or more, Fermi–Dirac occupations at 300 K and no search for lower electronic states. Each crystal's potential comes from a bulk run of its own. The plane waves fade out smoothly around 510 eV in r²SCAN, 480 eV in PBEsol and 570 eV in LAK. The conductance per area, G, is averaged over the electrons' energies at 300 K, with the atoms at rest, and is summed over 421 inequivalent k-points in r²SCAN, on a fixed mesh of 40×40. With G₁ and G₂ the perfect crystals' ballistic conductances, the specific resistance is 1/G − (1/G₁ + 1/G₂)/2, a formula that takes the arriving electrons' directions to be randomised. 1 fΩ m² is 10⁻¹⁵ Ω m². In r²SCAN, PBEsol and LAK we left out the program's second self-consistent run, at 300 K and on refined k-points.", "structure_found_by": "The clean boundary is flat, ordered and at 0 K. 3,380 trials on interatomic potentials, ranked by the learned potential PET-MAD, proposed its forms, at the crystal's own composition. r²SCAN relaxed the best in a periodic bicrystal, whose boundaries are about 13 Å apart, and this is the lowest that ended soundly, or the simplest that ties with it. It was then set between two perfect crystals at r²SCAN's lattice, which were held at the offset of that bicrystal's grains, and r²SCAN relaxed the 20 Å between them again, in a slab with about 7 Å or more of each.", "tests": "On 15 ordered grain boundaries in 11 conductors, 25 Å of each crystal in the slab changed the resistance by at most 0.5%. Relaxing a region about 10 Å thicker around each of those boundaries changed its resistance by at most 2%. As a second code, SIESTA with TBtrans repeated 200 of our smaller ordered boundaries in PBEsol, on the same structures and by the same formula. Of those, 95 had a guest, and 183 were drawn at random. It gave no result on 2 more. Our DFT code's whole resistance differed from SIESTA's by a median 1.3%, and by at most 20%.", "lab_check": "We found no usable measurement of the resistance of a boundary or fault in such a compound. On elemental metals' clean boundaries this method missed its lab check, as in earlier studies, since real polycrystals resisted up to several times as much.", "doubts": ["Some of these results are doubtful; see the notes after them."], "results": {"r²SCAN": {"specific_resistance_fOhm_m2": 1.31, "conductance_per_fOhm_m2": 0.4782, "perfect_crystal's_ballistic_conductance_per_fOhm_m2": {"lower grain": 1.31, "upper grain": 1.24}, "percent_of_channels_reflected": {"lower grain": 63.5, "upper grain": 61.4}, "percent_that_must_reflect_for_want_of_a_channel_at_the_same_wavevector_of_this_cell": {"lower grain": 10.0, "upper grain": 5.0}, "change_in_the_resistance_on_every_other_k_point_percent": -0.1}, "PBEsol": {"specific_resistance_fOhm_m2": 1.29, "conductance_per_fOhm_m2": 0.4819, "perfect_crystal's_ballistic_conductance_per_fOhm_m2": {"lower grain": 1.31, "upper grain": 1.23}, "percent_of_channels_reflected": {"lower grain": 63.2, "upper grain": 61.0}, "percent_that_must_reflect_for_want_of_a_channel_at_the_same_wavevector_of_this_cell": {"lower grain": 10.0, "upper grain": 5.0}, "change_in_the_resistance_on_every_other_k_point_percent": -0.2}, "LAK": {"specific_resistance_fOhm_m2": 1.32, "conductance_per_fOhm_m2": 0.475, "perfect_crystal's_ballistic_conductance_per_fOhm_m2": {"lower grain": 1.31, "upper grain": 1.24}, "percent_of_channels_reflected": {"lower grain": 63.8, "upper grain": 61.7}, "percent_that_must_reflect_for_want_of_a_channel_at_the_same_wavevector_of_this_cell": {"lower grain": 10.0, "upper grain": 5.0}, "change_in_the_resistance_on_every_other_k_point_percent": 0.0}}, "range_across_methods_as_percent_of_their_mean": 2.5, "resistivity_that_one_such_boundary_across_a_line_every_10_nm_would_add_uOhm_cm": {"r²SCAN": 13.1, "PBEsol": 12.9, "LAK": 13.2}, "copper_calculated_likewise": {"boundary": "Σ5 (210)[001] symmetric tilt boundary", "specific_resistance_fOhm_m2": {"r²SCAN": 0.142, "PBEsol": 0.14, "LAK": 0.146}, "this_boundary's_over_that": {"r²SCAN": 9.2, "PBEsol": 9.2, "LAK": 9.0}}, "the_boundary": {"about": "In r²SCAN, for the clean boundary in the periodic bicrystal. A bond joins unlike atoms within 2.64 Å. An atom is disturbed if its neighbours lie, as a root mean square, over a tenth of the shortest bond from their places in either grain.", "lattice_constants_A": [4.232, 4.232, 4.232], "energy_J_m2": 2.512, "excess_volume_A3_per_A2": 0.41, "repeat's_area_A2": 44.6, "the_boundary's_plane_is": "no mirror or glide plane", "disturbed_atoms_per_nm2": 49.4, "net_bonds_missing_per_nm2": 9.0, "shortest_distances_A": {"bicrystal": {"N–N": 2.41, "N–Ti": 1.98, "Ti–Ti": 2.51}, "bulk": {"N–N": 2.99, "N–Ti": 2.12, "Ti–Ti": 2.99}}}, "its_electrons": {"method": "r²SCAN", "percent_reflected_at_0.15_eV_below_the_Fermi_level_at_it_and_0.15_eV_above": [63, 62, 61], "least_and_most_Bader_charge_e": {"between_the_crystals": {"N": [-1.85, -1.62], "Ti": [1.49, 1.91]}, "in_the_lower_crystal": {"Ti": 1.83, "N": -1.83}}}, "structure": {"repeat_in_the_plane_A": [[2.9926, 0.0, 0.0], [-1.4963, 14.888, 0.0]], "lower_crystal": {"fills_the_heights_below_A": 3.76, "vectors_A": [[-2.9926, 0.0, 0.0], [1.4963, -14.888, 0.0], [-1.4963, 2.5565, 0.4254]], "atoms_A": [["Ti", 0.0, 18.497, 6.206], ["N", 0.0, 14.888, 6.844]]}, "atoms_between_A": [["N", 0.0, 11.876, 3.863], ["Ti", 1.496, 5.714, 4.065], ["N", 1.496, 14.434, 4.287], ["Ti", 0.0, 8.279, 4.506], ["N", 1.496, 2.103, 4.718], ["Ti", 1.496, 10.818, 4.934], ["N", 0.0, 4.664, 5.144], ["Ti", 0.0, 13.374, 5.348], ["N", 1.496, 7.216, 5.565], ["Ti", 0.0, 1.048, 5.773], ["N", 0.0, 9.776, 5.998], ["Ti", 1.496, 3.599, 6.208], ["N", 1.496, 12.326, 6.423], ["Ti", 0.0, 6.165, 6.631], ["N", 1.496, -0.006, 6.837], ["Ti", 1.496, 8.727, 7.051], ["N", 0.0, 2.563, 7.271], ["Ti", 0.0, 11.267, 7.487], ["N", 1.496, 5.111, 7.685], ["Ti", 1.496, 13.834, 7.91], ["N", 0.0, 7.676, 8.118], ["Ti", 1.496, 1.504, 8.308], ["N", 1.496, 10.227, 8.566], ["Ti", 0.0, 4.087, 8.776], ["N", 0.0, 12.767, 8.96], ["Ti", 1.496, 6.614, 9.169], ["N", 0.0, 0.462, 9.365], ["Ti", 0.0, 9.17, 9.646], ["N", 1.496, 3.027, 9.828], ["Ti", 1.496, 11.752, 10.059], ["N", 0.0, 5.534, 10.245], ["Ti", 0.0, 14.296, 10.401], ["N", 1.496, 8.133, 10.677], ["Ti", 0.0, 1.958, 10.902], ["N", 0.0, 10.666, 11.137], ["Ti", 1.496, 4.52, 11.389], ["N", 1.496, 13.246, 11.511], ["Ti", 0.0, 7.025, 11.587], ["N", 1.496, 0.961, 11.96], ["N", 0.0, 3.426, 12.254], ["Ti", 1.496, 9.622, 12.282], ["Ti", 0.0, 12.189, 12.615], ["Ti", 1.496, 14.749, 12.837], ["N", 1.496, 6.321, 13.011], ["N", 1.496, 11.255, 13.517], ["Ti", 1.496, 2.693, 13.627], ["Ti", 0.0, 7.613, 14.027], ["N", 0.0, 14.075, 14.269], ["N", 1.496, 8.903, 14.47], ["N", 0.0, 3.934, 14.612], ["Ti", 0.0, 10.432, 14.841], ["Ti", 1.496, 5.283, 14.971], ["Ti", 0.0, 0.37, 15.304], ["N", 1.496, 1.722, 15.724], ["N", 0.0, 6.62, 15.759], ["N", 1.496, 11.617, 15.904], ["Ti", 0.0, 12.946, 16.304], ["Ti", 0.0, 3.035, 16.381], ["Ti", 1.496, 8.019, 16.444], ["N", 0.0, 9.371, 17.011], ["N", 1.496, 4.393, 17.027], ["N", 1.496, 14.292, 17.049], ["Ti", 0.0, 5.748, 17.628], ["Ti", 1.496, 10.689, 17.675], ["Ti", 1.496, 0.787, 17.711], ["N", 1.496, 7.094, 18.318], ["N", 0.0, 12.057, 18.306], ["N", 0.0, 2.136, 18.34], ["Ti", 1.496, 13.417, 18.91], ["Ti", 1.496, 3.483, 18.977], ["Ti", 0.0, 8.44, 18.976], ["N", 0.0, 4.834, 19.583], ["N", 1.496, 9.791, 19.6], ["N", 0.0, 14.751, 19.607], ["Ti", 1.496, 6.179, 20.213], ["Ti", 0.0, 1.215, 20.238], ["Ti", 0.0, 11.138, 20.249], ["N", 1.496, 12.503, 20.856], ["N", 1.496, 2.578, 20.871], ["N", 0.0, 7.534, 20.874], ["Ti", 0.0, 13.841, 21.524], ["Ti", 0.0, 3.929, 21.526], ["Ti", 1.496, 8.893, 21.51], ["N", 0.0, 10.245, 22.15], ["N", 0.0, 0.317, 22.145], ["N", 1.496, 5.285, 22.138], ["Ti", 1.496, 11.6, 22.786], ["Ti", 1.496, 1.673, 22.779], ["Ti", 0.0, 6.632, 22.784], ["N", 1.496, 7.988, 23.428], ["N", 0.0, 12.948, 23.429], ["N", 0.0, 3.023, 23.432]], "upper_crystal": {"fills_the_heights_above_A": 23.738, "vectors_A": [[2.9926, 0.0, 0.0], [1.4963, 4.9627, 0.0], [-1.4963, -2.2558, 1.276]], "atoms_A": [["Ti", 1.496, 16.108, 20.228], ["N", 1.496, 12.499, 20.866]]}}, "notes_on_the_results": {"doubts": ["In the transmission's longer slab r²SCAN leaves a force of 0.16 eV/Å on a relaxed atom."]}, "run_times": ["r²SCAN relaxation between two leads, in our DFT code (158 atoms): 461 s on 32 vCPUs (AMD EPYC 9755).", "r²SCAN transmission in our DFT code (235 atoms): 185 s on one H100.", "PBEsol transmission in our DFT code (235 atoms): 176 s on one H100.", "LAK transmission in our DFT code (235 atoms): 215 s on one H100."]}